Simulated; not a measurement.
{"formula": "ZrCo4Ge6", "space_group": "I-42m", "property": "magnetic moments under pressure", "method": {"name": "r²SCAN, from cells of slightly less and more volume with the shape and atoms relaxed, at 0 K", "program": "dft", "known_error": "In our tests of r²SCAN on three strongly magnetic metals, the net moment's fall with pressure was within 12% of the measured one in two of them, but three times too small in YFe₂, and in 29 crystals whose d ln m/d ln V was 1 or more, another meta-GGA found no magnetic order in half, and typically differed by a factor of two in the rest."}, "notes": ["The remaining notes are on the crystal's structure and ground state.", "r²SCAN puts the magnetic metals Cr, Fe and Co too low in energy beside many of their compounds, so one that has been made can seem unstable, most of all where that element is among its competing phases."], "caution": "Some of these results are doubtful; see the notes after them.", "values": {"log_moment_slope_with_log_volume": null, "hydrostatic_bulk_modulus_GPa": 150}, "structure": {"cell": {"a": 6.156, "c": 8.518}, "sites": [["Zr", "2a", 0, 0, 0], ["Co", "8i", 0.184, 0.184, 0.4216], ["Ge", "4c", 0, 0.5, 0], ["Ge", "8i", 0.1655, 0.1655, 0.7037]], "relaxed_in": "r²SCAN", "starting_structure": "a calculated one from the Alexandria database"}, "ground_state": {"method": "r²SCAN", "program": "dft", "energy_above_hull_meV_per_atom": 66, "magnetic_order": "ferromagnetic", "kind_of_order_is_decided_in_this_method": false}, "notes_on_the_results": {"notes": ["With 2% less and more volume (steps of 0.02 in ln V), and the shape and atoms relaxed, in the same magnetic order, the pressure changes by +3.15 and −2.87 GPa, which is a bulk modulus of 150 GPa. Each 1% of volume changes a by 0.36% and c by 0.28%.", "The integral of the spin density's size, which is 0.15 μB per atom, changes by −0.67% when squeezed and by +1.58% when stretched. Those make no single slope, as where the spin state changes. The squeezed side alone gives a d ln m/d ln V of 0.34 and the stretched side 0.79, and neither counts as a result.", "The remaining notes are on the crystal's structure and ground state.", "The magnetic order is undecided, since the lowest states are too close to rank with confidence. DFT often gives a metal weak moments that the real one lacks, so this one's may not be real."]}, "run_times": {"this_property": ["r²SCAN relaxation in a fixed cell, 5 runs (11 atoms, 8×8×8 k-mesh, spin-polarised): from 27 s (2 steps) to 59 s (4 steps) on 16 vCPUs (AMD EPYC), summing to 3.2 min."]}}